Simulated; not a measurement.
{"formula": "Sc3PSe2", "space_group": "C2/m", "property": "band gap", "method": {"name": "HSE06, without phonons or spin–orbit coupling", "program": "dft", "known_error": "In our tests HSE06 closed several narrow gaps, of up to 0.3 eV, and an optical one of 0.75 eV. A zero can also be false where the real crystal has a lower symmetry."}, "notes": ["The calculation keeps the crystal's symmetry, so it could miss a gap that needs orbitals or charges to order, or atoms to pair."], "structure": {"cell": {"a": 6.616, "b": 11.453, "c": 6.678, "beta": 109.31}, "sites": [["Sc", "4i", 0.2742, 0, 0.7706], ["Sc", "8j", 0.2477, 0.3249, 0.7705], ["P", "4g", 0, 0.3329, 0], ["Se", "2a", 0, 0, 0], ["Se", "2d", 0, 0.5, 0.5], ["Se", "4h", 0, 0.1629, 0.5]], "relaxed_in": "r²SCAN", "starting_structure": "a calculated one from the Alexandria database"}, "values": {"band_gap_eV": 0.0}, "ground_state": {"method": "r²SCAN", "program": "dft", "energy_above_hull_meV_per_atom": 1, "band_gap_eV": 0.0, "magnetic_order": "none"}, "run_times": {"this_property": ["HSE06 single point with band energies (12 atoms, 4×4×4 k-mesh, bands at 7 k-points): 29 s on 16 vCPUs (AMD EPYC)."]}}